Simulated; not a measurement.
{"title": "Rh dissolved in ε-TaN", "series": ["Guests in ε-TaN, between the sites", "Guests in ε-TaN, on the N site", "Guests in ε-TaN, on the Ta site", "Rh in conducting nitrides, between the sites", "Rh in conducting nitrides, on a metal's site", "Rh in conducting nitrides, on a non-metal's site"], "method": "Plane-wave PAW DFT in our DFT code, in a neutral periodic cell of the ideal crystal, of fixed size, at 0 K, with no zero-point energy or spin–orbit coupling. The learned potential PET-OMat-S 1.0 proposed starting structures, and gives none of the values. r²SCAN relaxed them with quicker settings: a 2×2×2 k-mesh, a smearing of 0.2 eV, coarser grids, larger cores for a host's late metals, and plane waves that fade out around 390 eV. r²SCAN's energies are single points at those structures, on a 5×4×4 mesh (interpolated from a coarser one) with that cutoff at 510 eV and a search for lower electronic and magnetic states, and are extrapolated from a smearing of 0.1 eV to none. PBEsol, RPBE and optB86b-vdW gave single points on the coarse mesh, with spin only where r²SCAN has moments and with those structures stretched to each one's own lattice, and take r²SCAN's correction for the mesh. Tantalum has 13 valence electrons.", "definitions": "A solution energy is that of putting one guest atom in the crystal, and is positive where that costs energy. The guest comes from face-centred cubic Rh. A removed host atom goes to a reservoir at either of two limits. Each is where the host meets that pure element (body-centred cubic Ta; N₂ gas) or, if that comes first, where the other element's vacancies cost nothing. Each method has its own limits, which are named as in r²SCAN. These are outer bounds, which ignore antisites, the host's other compounds and any that the guest would form. A relaxation volume is by how much the defect would swell the crystal at a fixed shape (which the bulk modulus also assumes), from the cell's pressure. The strain energy is roughly what that swelling would take off the solution energy, and hasn't been taken off. A route's highest saddle includes the making of any vacancy, and so is its activation energy in equilibrium, along its easiest direction. Routes and sites that aren't listed aren't compared, and may be lower.", "known_errors": "These solution energies haven't been checked against measurements. Interstitials' barriers in compounds haven't been checked against measurements. In compounds, activation energies were on average 51% off the measured ones, and 9 of 10 were too high. That misses our mark for the values. In tests, a final mesh 1.6 times as dense moved 9 solution energies by 0.03 eV on average (0.9% of their size, and 0.06 eV at most). Cells of twice the size moved 15 solution energies by 0.05 eV on average (1.4% of their size, and 0.19 eV at most). VASP in our DFT code's place moved 9 solution energies by 0.01 eV on average (0.3% of their size, and 0.03 eV at most).", "doubts": ["Some of these results are doubtful; see the notes after them."], "host": {"name": "ε-TaN", "structure": "the hexagonal ε phase", "space_group": "P-62m (189)", "r²SCAN lattice constants, Å": [5.201, 5.201, 2.909], "r²SCAN bulk modulus, GPa": 324, "supercell": "270 sites, at least 14.55 Å from their images", "formation energy, eV per atom": {"r²SCAN": -1.35, "PBEsol": -1.34, "RPBE": -0.98, "optB86b-vdW": -1.34}, "r²SCAN mean Bader charges, e": {"Ta": 1.72, "N": -1.72}, "r²SCAN chemical potentials, in eV from the pure elements'": {"Ta-rich": {"Ta": 0.0, "N": -2.7}, "N-rich": {"Ta": -2.7, "N": 0.0}}}, "sites": {"on the Ta site": {"solution energy, eV": {"against pure Ta": {"r²SCAN": 3.38, "PBEsol": 3.36, "RPBE": 3.11, "optB86b-vdW": 3.3}, "Ta-rich": {"r²SCAN": 3.38, "PBEsol": 3.36, "RPBE": 3.11, "optB86b-vdW": 3.3}, "N-rich": {"r²SCAN": 0.68, "PBEsol": 0.67, "RPBE": 1.15, "optB86b-vdW": 0.62}}, "agreement": "r²SCAN, PBEsol, RPBE and optB86b-vdW put its value against pure Ta from 3.11 to 3.38 eV, a spread of 8% of r²SCAN's value.", "in r²SCAN": {"guest's nearest atoms' distances, Å": {"N": [2.13, 2.14, 2.14], "Ta": [2.41]}, "guest's Bader charge, e": -0.12, "guest's Bader volume, Å³": 16.5, "guest's moment, μB": 0.0, "relaxation volume, Å³": -0.1, "those distances in the perfect crystal, Å": {"N": [2.04, 2.04, 2.04]}, "guest's distance from the site, Å": 0.61, "largest move of a host atom, Å": 0.11, "strain energy of the fixed cell, eV": 0.0, "atoms around the guest (x y z from it, Å)": "N 2.04 0.00 -0.62; N -1.02 -1.77 -0.62; N -1.02 1.77 -0.62; Ta 0.00 0.00 2.41; N 2.04 0.00 2.33; N -1.02 1.77 2.33; N -1.02 -1.77 2.33; Ta 2.60 -1.49 0.82; Ta 2.60 1.49 0.82; Ta -2.59 1.51 0.82; Ta -2.59 -1.51 0.82; Ta -0.01 3.00 0.82; Ta -0.01 -3.00 0.82; N 1.58 -2.73 -0.62; N 1.58 2.73 -0.62; N -3.16 0.00 -0.62", "each Wyckoff site's energy over the lowest, with the quicker settings, eV": [["1a", 0.0], ["2d", 0.5]]}}, "on the N site": {"solution energy, eV": {"against pure N": {"r²SCAN": 7.64, "PBEsol": 7.58, "RPBE": 6.59, "optB86b-vdW": 7.47}, "Ta-rich": {"r²SCAN": 4.94, "PBEsol": 4.89, "RPBE": 4.62, "optB86b-vdW": 4.79}, "N-rich": {"r²SCAN": 7.64, "PBEsol": 7.58, "RPBE": 6.59, "optB86b-vdW": 7.47}}, "agreement": "r²SCAN, PBEsol, RPBE and optB86b-vdW put its value against pure N from 6.59 to 7.64 eV, a spread of 14% of r²SCAN's value.", "in r²SCAN": {"guest's nearest atoms' distances, Å": {"Ta": [2.25, 2.46, 2.46, 2.46, 2.46], "N": [2.79, 2.79]}, "guest's Bader charge, e": -1.22, "guest's Bader volume, Å³": 17.1, "guest's moment, μB": 0.0, "relaxation volume, Å³": 14.7, "those distances in the perfect crystal, Å": {"Ta": [2.04, 2.16, 2.16, 2.16, 2.16]}, "guest's distance from the site, Å": 0.46, "largest move of a host atom, Å": 0.67, "strain energy of the fixed cell, eV": 0.07, "atoms around the guest (x y z from it, Å)": "Ta 1.12 -1.95 0.00; Ta -1.94 0.15 1.51; Ta -1.94 0.15 -1.51; Ta 0.84 1.76 -1.51; Ta 0.84 1.76 1.51; N 2.41 1.41 0.00; N -2.43 -1.38 0.00; N -0.25 0.44 2.95; N -0.25 0.44 -2.95; N -2.89 1.36 0.00; N 0.26 3.18 0.00; Ta 0.78 -1.35 2.87; Ta 0.78 -1.35 -2.87; N 3.05 -1.42 0.00; N -0.30 -3.35 0.00"}}, "added, as an interstitial": {"solution energy, eV": {"r²SCAN": 7.17, "PBEsol": 7.1, "RPBE": 6.72, "optB86b-vdW": 6.94}, "agreement": "r²SCAN, PBEsol, RPBE and optB86b-vdW put it from 6.72 to 7.17 eV, a spread of 6% of r²SCAN's value.", "in r²SCAN": {"form": "The guest is on a site of N, 0.42 Å from its centre. An atom of N (2.1 Å from the guest) lies off the sites, 2.05 Å from an atom of Ta.", "guest's nearest atoms' distances, Å": {"N": [2.12, 2.7], "Ta": [2.3, 2.38, 2.44, 2.48, 2.51]}, "guest's Bader charge, e": -0.98, "guest's Bader volume, Å³": 16.0, "guest's moment, μB": 0.0, "relaxation volume, Å³": 19.8, "atoms around the guest (x y z from it, Å)": "N -0.47 -1.47 -1.45; Ta 1.01 -2.06 -0.17; Ta 0.82 1.74 1.41; Ta -2.00 0.04 1.40; Ta 0.80 1.68 -1.64; Ta -1.92 0.04 -1.61; N 2.36 1.32 -0.14; N -0.30 0.34 2.84; N -2.53 -1.49 -0.08; N 0.22 3.12 -0.13; N -0.25 0.38 -3.10; N -2.92 1.25 -0.12; Ta 0.72 -1.46 2.74; N 2.95 -1.53 -0.13; Ta 0.77 -1.46 -3.08", "strain energy of the fixed cell, eV": 0.13}}}, "compared": {"Ta-rich": {"lowest of these sites": {"r²SCAN": "Ta site", "PBEsol": "Ta site", "RPBE": "Ta site", "optB86b-vdW": "Ta site"}, "each route's highest saddle over the guest on its lowest site, eV": {"as an interstitial": {"r²SCAN": 6.5, "PBEsol": 6.19, "RPBE": 6.18, "optB86b-vdW": 6.16}, "by Ta vacancies": {"r²SCAN": 6.28, "PBEsol": 6.59, "RPBE": 5.34, "optB86b-vdW": 6.36}}, "lowest of these routes": {"r²SCAN": "by Ta vacancies", "PBEsol": "as an interstitial", "RPBE": "by Ta vacancies", "optB86b-vdW": "as an interstitial"}}, "N-rich": {"lowest of these sites": {"r²SCAN": "Ta site", "PBEsol": "Ta site", "RPBE": "Ta site", "optB86b-vdW": "Ta site"}, "each route's highest saddle over the guest on its lowest site, eV": {"as an interstitial": {"r²SCAN": 9.2, "PBEsol": 8.87, "RPBE": 8.14, "optB86b-vdW": 8.84}, "by Ta vacancies": {"r²SCAN": 3.58, "PBEsol": 3.9, "RPBE": 3.38, "optB86b-vdW": 3.68}}, "lowest of these routes": {"r²SCAN": "by Ta vacancies", "PBEsol": "by Ta vacancies", "RPBE": "by Ta vacancies", "optB86b-vdW": "by Ta vacancies"}}}, "notes_on_the_results": {"doubts": ["The route as an interstitial has doubts, which its own record lists.", "The route by Ta vacancies has doubts, which its own record lists."]}, "run_times": ["r²SCAN relaxation of the perfect supercell, in our DFT code (270 atoms): 568 s on 16 vCPUs (AMD EPYC).", "r²SCAN single points at the full cutoff, on the fine mesh with a search for lower electronic states, and on the coarse mesh, in our DFT code (270 atoms): 63 s on one H200.", "single points in PBEsol, RPBE, optB86b-vdW, in our DFT code (270 atoms): 1,193 s on 8 vCPUs (AMD EPYC).", "relaxations of a reference crystal or molecule in each functional, in our DFT code, 8 runs (1 to 6 atoms): 5 to 84 s each on 8 vCPUs (AMD EPYC, Intel Xeon).", "a search for single sites' forms with the learned potential PET-OMat-S 1.0, which only proposes structures, 2 runs (270 atoms): 183 to 412 s each on 4 vCPUs (AMD EPYC).", "r²SCAN relaxations of one site, in our DFT code, 2 runs (270 atoms): 1,092 to 2,114 s each on 16 vCPUs (AMD EPYC 9755, Intel Xeon Platinum 8488C).", "r²SCAN single points at the full cutoff, on the fine mesh with a search for lower electronic states, and on the coarse mesh, in our DFT code, 6 runs (270 to 271 atoms): 72 to 128 s each on one H100.", "single points in PBEsol, RPBE, optB86b-vdW, in our DFT code, 3 runs (270 to 271 atoms): 21 to 100 s each on one H100.", "a search for forms and paths with the learned potential PET-OMat-S 1.0, which only proposes structures (271 atoms): 4,418 s on 8 vCPUs (AMD EPYC).", "a stretch of the search for the lowest path, which is many r²SCAN relaxations and elastic bands, in our DFT code, 2 runs (271 atoms): 488 to 2,844 s each on one H100."]}